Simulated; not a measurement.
{"material": "amorphous SiO₂/largely crystalline HfO₂ with an oxide layer of 75% Mg and 25% Ga", "family": "dipole layers between amorphous silica and largely crystalline hafnia", "design": {"dopant": "Ga", "codopant": "Mg", "share": 75}, "added_cations_1e14_per_cm2": {"Ga": 1.81, "Mg": 5.44}, "method": "Learned potentials made this structure. NEP89 quenched the two films, and PET-MAD relaxed them, and then, with every mass set to 25 u, melted the middle of the stack at 5000 K, held it at 3200 K for 4.5 ps, cooled it to 1400 K in 9 ps and then to 100 K, and relaxed it. r²SCAN at 500 eV (PAW, Γ point, dipole correction) then relaxed it for up to 12 steps, towards 0.12 eV/Å. Atoms tagged 0 stayed where the potentials put them, and those tagged 2 moved as one body. The undoped stacks' and crystalline oxides' values were calculated beforehand in the DFT code, with the same PAW files. A threshold shift is the vacuum step of a blank, which is the same stack with a layer of HfO₂, less this stack's.", "check_against_measurements": "This method missed its check: for six elements, differences between mean shifts were 0.32 V off, where 0.25 was allowed and predicting no change gives 0.44. That supports a large change's direction, and not its size. The other quantities are unchecked. No measured shift was compared for Ga.", "limits": "There is no silicon channel, gate metal or fixed charge, and the layer was put at the interface by hand. The potentials have no explicit long-range electrostatics. PET-MAD's energies favour large dipoles more than r²SCAN's do, so it probably exaggerates differences between layers. The slab's free faces can set its gap. The melt's height is fixed by an assumed volume for each oxide, which the added thickness mostly repeats.", "note": "This is one small glass. Its step scatters from glass to glass by 0.6 to 1.2 V, depending on the layer, so only the mean of many is a prediction. A state's shares are as the DFT code divides it among the atoms, and another division would give other shares.", "zero_of_the_shifts": "The blank only adds HfO₂ to HfO₂, which should shift nothing, yet its vacuum step lies 0.26 ± 0.05 V from that of the stack with no layer, for an unknown cause. So the zero of these shifts is unsure by about that much, and those from the blank were mostly more negative than the measured ones. This layer's mean shift is negative from the blank and positive from the stack with no layer, so the calculation doesn't show which way it moves a threshold.", "threshold_shift_of_all_cells_V": {"mean": -0.257, "standard_error": 0.077, "cells": 128, "mean_from_the_stack_with_no_layer": 0.007}, "r2SCAN": {"vacuum_step_hafnia_less_silica_eV": -1.85, "slab_gap_eV": 3.458, "highest_filled_state_shares": {"O": 0.95, "Si": 0.03, "Hf": 0.01, "Mg": 0.01, "Ga": 0.0}, "lowest_empty_state_shares": {"O": 0.4, "Si": 0.0, "Hf": 0.6, "Mg": 0.0, "Ga": 0.0}, "threshold_shift_V": 0.823, "largest_force_left_eV_per_angstrom": 0.097, "dopants": {"Ga": {"effective_coordination_number": 3.8, "oxygen_bond_angstrom": 1.869, "share_of_its_oxygens_on_Si": 0.75, "share_of_its_oxygens_on_Hf": 0.12}, "Mg": {"effective_coordination_number": 4.05, "oxygen_bond_angstrom": 1.99, "share_of_its_oxygens_on_Si": 0.44, "share_of_its_oxygens_on_Hf": 0.5}}, "Si_O_Si_bridges": 41, "oxygens_on_one_Si": 14, "O_O_bonds": 0}, "structure_from_the_learned_potentials": {"cell_angstrom": [10.5, 10.5, 28.0], "elements": "O Si O Si O O O O O O Si O Si O O O O Si O Si O O O Si O O Si O O O O Si Si Si O O Si O Si O O O O O O O Si Si Si O Si O Si Si O Si O O O O Si O Si Si O O O O O O Si O O Hf O O O O O O O Hf O O Hf O O Hf Hf Hf Hf O O O O O Hf O O O O O Hf O Hf Hf Hf O Hf O Hf Hf O O O Hf O Hf Hf O O O O Hf O O O O O O Hf O O Hf O O Hf O O Hf Hf O O O Mg O Mg Ga O Mg Mg O O O O O Mg O Mg Ga O", "tags": "10001100010110110101101110011001111100011100111000100111100001000000010011211212221112221112221121211221212112211211211221221222211222112112221111111111111111111", "positions_angstrom": [[1.013, 3.207, 10.361], [8.499, 0.38, 6.394], [6.005, 5.307, 7.986], [9.253, 5.872, 6.929], [6.682, 2.246, 11.65], [7.228, 3.43, 9.475], [2.183, 1.842, 8.174], [8.112, 10.235, 7.837], [0.698, 2.908, 6.254], [7.011, 8.708, 9.126], [9.8, 2.844, 7.101], [3.126, 5.788, 16.831], [0.974, 1.954, 9.295], [5.594, 0.103, 7.367], [2.994, 3.82, 12.161], [8.741, 1.17, 10.518], [1.512, 9.627, 7.843], [5.711, 0.954, 11.426], [10.091, 1.973, 8.438], [8.499, 8.018, 9.333], [4.728, 4.149, 10.088], [7.318, 10.379, 5.382], [6.119, 0.56, 9.868], [4.21, 4.647, 11.608], [4.119, 1.11, 11.482], [7.854, 5.862, 6.096], [1.434, 7.113, 6.079], [9.966, 9.759, 12.066], [2.77, 8.213, 9.811], [1.994, 0.681, 5.814], [9.397, 4.352, 7.467], [1.008, 6.254, 13.204], [9.866, 10.491, 10.599], [0.133, 3.474, 11.806], [5.987, 10.465, 12.7], [3.358, 8.633, 12.403], [5.011, 2.874, 6.179], [5.503, 6.865, 5.878], [4.252, 7.87, 5.886], [9.629, 9.237, 9.57], [1.353, 7.095, 11.787], [0.853, 0.634, 10.243], [9.069, 6.907, 8.192], [4.816, 9.271, 5.17], [8.686, 7.234, 10.768], [3.811, 6.224, 11.34], [5.913, 3.928, 14.185], [2.5, 8.381, 8.235], [2.096, 2.129, 6.57], [8.59, 2.023, 6.371], [2.946, 7.592, 11.32], [5.71, 4.23, 5.598], [5.738, 3.947, 8.862], [3.198, 6.926, 15.595], [8.089, 2.651, 19.045], [7.938, 2.629, 10.713], [0.508, 4.809, 12.702], [1.685, 7.072, 7.699], [0.053, 6.23, 5.961], [9.991, 10.393, 6.088], [1.025, 9.971, 6.313], [4.546, 3.658, 15.262], [6.66, 10.376, 8.549], [6.28, 5.552, 6.385], [3.852, 8.416, 7.353], [5.303, 1.534, 5.297], [3.381, 3.003, 6.145], [5.571, 2.79, 7.723], [1.128, 8.597, 5.484], [9.068, 3.6, 11.379], [5.718, 0.02, 5.744], [2.946, 6.941, 5.394], [2.641, 1.058, 13.764], [9.995, 6.748, 18.548], [6.382, 9.225, 21.01], [6.408, 2.983, 17.213], [1.276, 7.97, 18.761], [6.379, 3.978, 21.011], [4.665, 2.65, 18.949], [8.132, 3.652, 22.822], [8.132, 8.903, 22.823], [4.63, 5.092, 21.305], [2.775, 8.296, 16.464], [8.122, 5.337, 19.169], [9.762, 1.375, 18.713], [9.88, 9.226, 21.006], [1.138, 1.21, 22.77], [8.13, 10.341, 21.296], [3.256, 1.953, 15.393], [2.815, 1.608, 18.775], [4.74, 4.131, 17.464], [9.884, 1.251, 20.815], [4.632, 1.21, 22.769], [2.878, 3.979, 21.012], [5.392, 4.518, 12.746], [9.698, 10.488, 17.313], [4.632, 10.34, 21.297], [4.728, 7.203, 15.179], [1.129, 3.65, 22.83], [2.959, 3.141, 17.275], [4.786, 7.949, 18.266], [6.381, 6.502, 20.82], [2.88, 7.756, 22.401], [8.12, 7.818, 18.642], [2.88, 2.503, 22.397], [0.871, 3.756, 17.123], [9.881, 2.505, 22.398], [0.997, 2.648, 18.78], [0.942, 9.476, 17.113], [1.126, 8.903, 22.824], [1.131, 5.09, 21.304], [8.115, 4.056, 17.583], [4.636, 0.277, 15.285], [2.883, 1.256, 20.809], [9.608, 2.745, 17.075], [2.844, 6.764, 18.687], [4.626, 3.65, 22.825], [6.426, 6.831, 18.805], [4.504, 9.717, 17.109], [9.884, 3.975, 21.01], [8.124, 1.213, 22.767], [1.162, 0.156, 19.09], [1.137, 6.462, 22.773], [1.129, 10.342, 21.296], [6.401, 5.647, 17.182], [2.885, 6.506, 20.817], [2.879, 9.23, 21.015], [9.88, 6.502, 20.82], [8.132, 6.462, 22.775], [9.865, 5.235, 17.164], [6.404, 1.443, 18.706], [6.379, 1.252, 20.811], [4.632, 8.899, 22.823], [6.382, 7.754, 22.402], [1.28, 5.403, 18.982], [2.788, 0.485, 17.017], [9.881, 7.758, 22.399], [4.592, 5.412, 19.133], [0.462, 9.785, 15.174], [6.379, 2.504, 22.395], [8.133, 5.092, 21.302], [4.631, 6.459, 22.779], [4.49, 0.115, 19.006], [6.389, 10.473, 17.213], [2.489, 2.012, 12.006], [7.632, 8.157, 15.651], [3.998, 10.232, 13.084], [9.928, 7.942, 11.847], [6.663, 2.54, 14.31], [6.376, 0.715, 14.444], [0.668, 0.981, 14.174], [10.188, 7.885, 16.895], [0.481, 2.161, 12.642], [1.299, 2.56, 15.52], [2.112, 6.427, 14.421], [8.05, 0.139, 19.233], [8.068, 9.374, 17.455], [10.157, 7.148, 13.558], [9.596, 8.256, 15.076], [6.513, 6.73, 15.446], [6.897, 5.11, 14.75]]}, "structure_after_r2SCAN": {"cell_angstrom": [10.5, 10.5, 28.0], "elements": "O Si O Si O O O O O O Si O Si O O O O Si O Si O O O Si O O Si O O O O Si Si Si O O Si O Si O O O O O O O Si Si Si O Si O Si Si O Si O O O O Si O Si Si O O O O O O Si O O Hf O O O O O O O Hf O O Hf O O Hf Hf Hf Hf O O O O O Hf O O O O O Hf O Hf Hf Hf O Hf O Hf Hf O O O Hf O Hf Hf O O O O Hf O O O O O O Hf O O Hf O O Hf O O Hf Hf O O O Mg O Mg Ga O Mg Mg O O O O O Mg O Mg Ga O", "tags": "10001100010110110101101110011001111100011100111000100111100001000000010011211212221112221112221121211221212112211211211221221222211222112112221111111111111111111", "positions_angstrom": [[1.01, 3.248, 10.256], [8.499, 0.38, 6.394], [6.005, 5.307, 7.986], [9.253, 5.872, 6.929], [6.682, 2.211, 11.636], [7.202, 3.429, 9.453], [2.183, 1.842, 8.174], [8.112, 10.235, 7.837], [0.698, 2.908, 6.254], [6.967, 8.705, 9.071], [9.8, 2.844, 7.101], [2.9, 5.744, 16.499], [0.975, 1.969, 9.248], [5.594, 0.103, 7.367], [2.979, 3.61, 12.126], [8.728, 1.181, 10.457], [1.512, 9.627, 7.843], [5.733, 0.895, 11.439], [10.091, 1.973, 8.438], [8.438, 8.009, 9.293], [4.665, 4.099, 10.034], [7.318, 10.379, 5.382], [6.151, 0.547, 9.873], [4.11, 4.538, 11.545], [4.135, 1.031, 11.446], [7.854, 5.862, 6.096], [1.434, 7.113, 6.079], [9.999, 9.833, 12.042], [2.788, 8.225, 9.799], [1.994, 0.681, 5.814], [9.397, 4.352, 7.467], [0.827, 6.248, 12.99], [9.868, 10.54, 10.558], [0.072, 3.458, 11.661], [6.0, 10.365, 12.671], [3.298, 8.483, 12.404], [5.011, 2.874, 6.179], [5.503, 6.865, 5.878], [4.252, 7.87, 5.886], [9.61, 9.217, 9.609], [1.21, 7.123, 11.61], [0.877, 0.644, 10.196], [9.069, 6.907, 8.192], [4.816, 9.271, 5.17], [8.556, 7.258, 10.738], [3.596, 6.08, 11.281], [5.75, 3.767, 14.046], [2.5, 8.381, 8.235], [2.096, 2.129, 6.57], [8.59, 2.023, 6.371], [2.863, 7.516, 11.267], [5.71, 4.23, 5.598], [5.738, 3.947, 8.862], [3.004, 6.89, 15.296], [7.748, 2.602, 18.614], [7.901, 2.625, 10.675], [0.478, 4.764, 12.543], [1.685, 7.072, 7.699], [0.053, 6.23, 5.961], [9.991, 10.393, 6.088], [1.025, 9.971, 6.313], [4.29, 3.576, 14.97], [6.66, 10.376, 8.549], [6.28, 5.552, 6.385], [3.852, 8.416, 7.353], [5.303, 1.534, 5.297], [3.381, 3.003, 6.145], [5.571, 2.79, 7.723], [1.128, 8.597, 5.484], [9.016, 3.648, 11.256], [5.718, 0.02, 5.744], [2.946, 6.941, 5.394], [2.351, 0.845, 13.461], [9.65, 6.642, 18.167], [6.026, 9.169, 20.605], [6.033, 2.938, 16.878], [0.946, 7.918, 18.416], [6.023, 3.922, 20.606], [4.288, 2.586, 18.586], [7.776, 3.596, 22.417], [7.775, 8.848, 22.418], [4.273, 5.037, 20.9], [2.53, 8.243, 16.152], [7.792, 5.268, 18.745], [9.395, 1.337, 18.299], [9.524, 9.17, 20.601], [0.782, 1.154, 22.364], [7.774, 10.285, 20.891], [2.903, 1.882, 15.012], [2.445, 1.573, 18.378], [4.366, 4.079, 17.128], [9.527, 1.196, 20.41], [4.276, 1.154, 22.364], [2.522, 3.924, 20.607], [5.336, 4.495, 12.635], [9.369, 10.42, 16.932], [4.276, 10.284, 20.892], [4.525, 7.148, 14.866], [0.773, 3.594, 22.424], [2.585, 3.105, 16.896], [4.472, 7.922, 17.938], [6.025, 6.447, 20.415], [2.524, 7.7, 21.996], [7.785, 7.765, 18.279], [2.524, 2.447, 21.992], [0.494, 3.659, 16.681], [9.525, 2.45, 21.992], [0.617, 2.583, 18.362], [0.621, 9.4, 16.795], [0.77, 8.847, 22.418], [0.774, 5.035, 20.899], [7.753, 4.018, 17.104], [4.293, 0.192, 14.966], [2.527, 1.2, 20.404], [9.23, 2.671, 16.637], [2.505, 6.718, 18.321], [4.27, 3.594, 22.42], [6.09, 6.797, 18.433], [4.161, 9.662, 16.763], [9.528, 3.919, 20.605], [7.768, 1.157, 22.362], [0.817, 0.1, 18.708], [0.781, 6.407, 22.368], [0.773, 10.286, 20.891], [5.998, 5.61, 16.849], [2.529, 6.45, 20.412], [2.523, 9.175, 20.61], [9.524, 6.446, 20.414], [7.776, 6.406, 22.37], [9.525, 5.17, 16.734], [6.063, 1.415, 18.308], [6.023, 1.197, 20.406], [4.276, 8.844, 22.418], [6.026, 7.698, 21.996], [0.93, 5.351, 18.585], [2.445, 0.427, 16.65], [9.525, 7.702, 21.994], [4.234, 5.366, 18.785], [0.185, 9.615, 14.867], [6.023, 2.449, 21.99], [7.776, 5.036, 20.897], [4.275, 6.404, 22.374], [4.178, 0.064, 18.612], [6.097, 10.459, 16.735], [2.393, 1.85, 11.775], [7.336, 8.073, 15.32], [3.932, 10.138, 12.967], [9.874, 8.015, 11.679], [6.445, 2.362, 14.208], [6.189, 0.538, 14.536], [0.384, 0.663, 13.706], [9.868, 7.802, 16.57], [0.327, 2.094, 12.406], [0.968, 2.444, 15.134], [1.926, 6.388, 14.17], [7.684, 0.082, 18.828], [7.741, 9.32, 17.112], [9.959, 7.081, 13.33], [9.27, 8.168, 14.783], [6.278, 6.602, 15.132], [6.799, 4.888, 14.684]]}, "run_times": ["melt and quench of 2 cells with the learned potential PET-MAD, 64 runs (161 atoms): 2,047 to 5,762 s each on 4 vCPUs (AMD EPYC, Intel Xeon).", "r²SCAN relaxation, 128 runs (161 atoms): 95 to 1,109 s each on 16 vCPUs (AMD EPYC, Intel Xeon).", "HSE06 single point, 4 runs (161 atoms): 437 to 727 s each on 16 vCPUs (AMD EPYC, Intel Xeon)."]}